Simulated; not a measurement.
{"formula": "MoAs4", "space_group": "C2/c", "property": "optical response and colour of a metal", "method": {"name": "r²SCAN", "program": "dft", "known_error": "In our tests on 21 metals, its reflectance near 633 nm missed the measured one by 4 percentage points in the median, but by 19 to 28 in copper, TiN and AuAl₂, and in an earlier test by 38 in VN."}, "notes": ["The spectrum is that of independent particles, without local fields or spin–orbit coupling. The free electrons' damping isn't calculated, but taken as 0.1 eV. The transitions between bands are smeared by 0.1 eV, and their lifetimes, which would smooth peaks and dips, are left out.", "A reflectance is a flat surface's at normal incidence, and the colour is that of its mirror reflection in daylight. They and ε are means over polarisations. The film is free-standing and has that mean ε, and the sunlight is AM1.5G. The sphere is far smaller than the wavelength, and a value for a range is a mean over photon energy. The dip is the lowest clear local minimum from 390 to 750 nm, and its place is only rough."], "values": {"unscreened_plasma_energy_of_free_electrons_eV": null, "polarisation_of_plasmon_and_onset": "none, as they are those of the mean ε", "lowest_plasmon_eV": null, "interband_onset_eV": null, "reflectance_percent": {"450 nm": 48, "550 nm": 45, "633 nm": 44, "650 nm": 44}, "permittivity_at_633_nm": {"ε1": 16, "ε2": 13}, "dip_in_reflectance": {"wavelength_nm": 600, "reflectance_percent": 43}, "interband_ε2": {"0.5 eV": 6.6, "0.75 eV": 6.5, "1 eV": 8.3, "1.25 eV": 14, "1.5 eV": 16, "2 eV": 13, "3 eV": 21, "5 eV": 14}, "colour_CIELAB": {"L*": 73, "a*": -1, "b*": -3, "C*": 3}, "sunlight_absorbed_by_an_opaque_piece_percent": 54, "daylight_through_a_10_nm_film_percent": 26, "width_of_hyperbolic_range_eV": 0.0, "absorption_of_a_small_sphere_in_water_um2_per_um3": {"400 to 700 nm": 6.5, "700 to 1350 nm": 2.4}, "mean_interband_ε2_from_800_to_2500_nm": 10}, "structure": {"cell": {"a": 5.749, "b": 11.87, "c": 6.181, "beta": 110.25}, "sites": [["Mo", "4e", 0, 0.0559, 0.25], ["As", "8f", 0.2248, 0.2832, 0.8071], ["As", "8f", 0.2289, 0.4106, 0.3256]], "relaxed_in": "r²SCAN", "starting_structure": "a calculated one from the Alexandria database"}, "ground_state": {"method": "r²SCAN", "program": "dft", "energy_above_hull_meV_per_atom": 66, "magnetic_order": "none"}, "notes_on_the_results": {"notes": ["In this method it is a semimetal, whose few free carriers depend on how the Fermi level is smeared. Their plasma energy comes out about 1.4 eV (1.6 at 53° from c, 1.4 along b and 1.2 at 33° from a), which is too rough to count as a value, and the plasmon gets none either.", "Up to 8 eV, the mean ε₂ of the transitions between bands has local peaks of 16 at 1.6 eV and 25 at 3.3 eV. It is already over 1 at 0.3 eV, the lowest energy that is looked at, so no onset is given.", "At 633 nm, depending on the polarisation, the reflectance runs from 43 to 45%, a contrast of 2 points.", "The absorption of a small sphere of it in water has no strong, clear peak between 0.5 and 5 eV, but rises to 37 μm² per μm³ by 5 eV. The sphere's plasmon needs ε₁ near −3.5 and a small ε₂.", "From 3.68 eV to 4.46 eV, ε₁ is negative for one polarisation and positive for another. But to count as hyperbolic it has to be larger in size than ε₂ in both, and no such range is 0.05 eV wide. Within that stretch it comes nearest at 4.33 eV, where ε is −3.0 + 20i along b and 2.6 + 17i at 6° from c."]}, "run_times": {"this_property": ["r²SCAN single point with independent-particle optics (10 atoms, 320 k-points, 143 bands, k·p interpolation between the k-points): 46 s on 16 vCPUs (AMD EPYC)."]}}